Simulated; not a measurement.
{"formula": "WSe2", "space_group": "P6_3/mmc", "property": "a dopant's or impurity's charge states, levels and formation energy", "of": {"defect": "S on Se's site"}, "series": ["Guests on Se's site in WSe2 (P6_3/mmc)", "S on Se's site in different crystals"], "results": {"r²SCAN+rVV10": {"method": {"name": "r²SCAN+rVV10 supercell at one k-point, searched from several starting structures in PBEsol, corrected for its size, and set against HSE06's band edges, with the energies of the states that are stable or nearly so from a larger supercell of 114 atoms at four k-points", "program": "VASP 6.6.1 for the supercells and the alignment of the band edges, and our DFT code for the host's permittivities, gap in HSE06 and competing phases, with our own scripts for the search, the relaxations and the size correction", "known_error": "As it's run here, against 16 measured levels of s and p elements on a site (12 in Si or Ge), this method was 0.09 eV off on average, or 7% of the gap (34% at worst), where guessing mid-gap is 31% off. That passed our mark. It gave no value for 2 more. The tests of the method as it's run here weren't blind: the calculation, and our rules for which values count, were refined after results on those cases had been seen, though nothing was fitted to them. Formation energies were checked only for 8 interstitial 3d metals in Si, and were 0.43 eV (16%) from measured ones on average, and mostly too low.", "formation_energies": "They are VASP's, all lowered by 0.02 eV, which is our DFT code's difference from it on single points at a charge of 0, each with its own elements. That is because VASP's PAW files here are lighter."}, "values": {"host_band_gap_in_HSE06_eV": 1.5, "stable_charges": [0], "transition_levels": [], "formation_energy_with_fermi_level_at_valence_band_top_eV": {"0": 0.01}, "formation_energy_with_fermi_level_in_mid_gap_eV": 0.01, "growth_for_these_energies": {"favours_the_defect": "most", "chemical_potentials_from_elements_at_0_K_eV": {"S": -0.45, "Se": 0.0}, "in_equilibrium_with": ["solid WS₂ from the Materials Project"]}}, "bader_charges": {"method": "Bader's partition of r²SCAN+rVV10's density in our DFT code, on VASP's structures and spins, in units of e. They are usually much smaller than formal charges.", "by_the_cell's_charge": {"0": {"guest": -0.8, "atom_that_it_replaces": -0.59, "nearest_neighbours": [{"element": "W", "count": 3, "mean_charge": 1.23, "in_the_perfect_crystal": 1.18}]}}}, "second_code": {"method": "Our DFT code repeated the stable states in r²SCAN+rVV10 as single points on VASP's structures and spins, with its own PAW files and its own energies of the elements. It then searched each for a lower electronic state, with the spin free and the atoms held. The structures, the band edges, any change in a larger supercell and any hydrogen-like estimate are taken from the first calculation, so those aren't checked.", "formation_energy_from_the_elements_in_mid_gap": {"VASP_eV": -0.42, "dft_eV": -0.44, "difference_as_percent": -4.8}, "search_by_charge": {"0": "It found no state more than 0.05 eV lower."}}}, "HSE06": {"method": {"name": "HSE06 supercell at one k-point, with the atoms relaxed from where r²SCAN+rVV10 left them after a search in PBEsol, and corrected for its size, with r²SCAN+rVV10's changes of energy in a larger supercell of 114 atoms at four k-points", "program": "Our DFT code, after the semilocal runs in VASP 6.6.1, with our own scripts for the search, the relaxations and the size correction", "known_error": "As it's run here, against 18 measured levels of s and p elements on a site (13 in Si or Ge), this method was 0.08 eV off on average, or 9% of the gap (36% at worst), and mostly too high, where guessing mid-gap is 32% off. That passed our mark. The tests of the method as it's run here weren't blind: the calculation, and our rules for which values count, were refined after results on those cases had been seen, though nothing was fitted to them."}, "values": {"host_band_gap_eV": 1.51, "stable_charges": [0], "transition_levels": []}}, "DD-RSH-CAM": {"method": {"name": "DD-RSH-CAM supercell at one k-point, with the atoms relaxed from where r²SCAN+rVV10 left them after a search in PBEsol, and corrected for its size, with r²SCAN+rVV10's changes of energy in a larger supercell of 114 atoms at four k-points", "program": "Our DFT code, after the semilocal runs in VASP 6.6.1, with our own scripts for the search, the relaxations and the size correction", "known_error": "As it's run here, against 16 measured levels of s and p elements on a site (13 in Si or Ge), this method was 0.10 eV off on average, or 10% of the gap (42% at worst), and mostly too high, where guessing mid-gap is 31% off. That passed our mark. It gave no value for 2 more. The tests of the method as it's run here weren't blind: the calculation, and our rules for which values count, were refined after results on those cases had been seen, though nothing was fitted to them."}, "values": {"host_band_gap_eV": 1.51, "stable_charges": [0], "transition_levels": []}}}, "agreement": "The functionals r²SCAN+rVV10, HSE06 and DD-RSH-CAM agree that this defect stays neutral, with no donor or acceptor level. These results aren't independent: the hybrids start from r²SCAN+rVV10's structures and spins, or from each other's, and try no other charge, and r²SCAN+rVV10 takes HSE06's band edges.", "formation_energy_from_the_elements_in_mid_gap": {"about": "The guest comes from its element at 0 K, and any atom that it replaces returns to its own, so no compound limits their chemical potentials. The Fermi level is in the middle of HSE06's gap, and each method has its own lowest charge there. The elements have r²SCAN's structures and magnetic orders in each method, but for weak moments and moves worth under 0.05 eV, and any change that r²SCAN found in a larger supercell is added in each. Unless it's noted otherwise, the r²SCAN and rev-vdW-DF2 values are VASP's, shifted by our DFT code's difference from it on single points in r²SCAN. The HSE06 value comes from the same code and supercells as its levels, with no dispersion forces. The rev-vdW-DF2 value comes from single points in VASP on r²SCAN's structures and spins, at each charge within 0.5 eV of the lowest in r²SCAN. HSE06's and rev-vdW-DF2's formation energies haven't been checked against measurements.", "r²SCAN+rVV10": {"program": "VASP, shifted towards our DFT code", "charge": 0, "energy_eV": -0.44}, "HSE06": {"program": "our DFT code", "charge": 0, "energy_eV": -0.39, "by_charge_with_fermi_level_at_valence_band_top_eV": {"0": -0.39}}, "rev-vdW-DF2": {"program": "VASP, shifted towards our DFT code", "charge": 0, "energy_eV": -0.47}, "agreement": {"on_the_sign": "they agree", "spread_eV": 0.08, "spread_as_percent_of_the_mean_size": 18}}, "explaining_quantities": {"about": "These are for the first supercell, and the charges that came out stable, except those whose energy is only an estimate. Each functional relaxes from the last one's structure, and stops once it's predicted to gain under 8 meV more (16 in r²SCAN, after its first step), so distances may be a few hundredths of an Å off its own minimum, or still the last one's. One k-point can split bonds that should be equal, by as much as 6% for a soft centre in a narrow gap, and so a splitting of that size doesn't show a real distortion. A guest's move off its site may be false too. Orbitals are Kohn–Sham ones at the supercell's one k-point, which misses the band edges, and count from that functional's own valence-band top with no correction for the cell's charge, so they aren't transition levels. The nearest atoms needn't all be bonded.", "host_band_edges_on_r²SCAN+rVV10's_structure_with_the_mean_potentials_aligned": {"r²SCAN+rVV10": {"valence_band_top_eV": 0.0, "conduction_band_bottom_eV": 1.12}, "HSE06": {"valence_band_top_eV": -0.2, "conduction_band_bottom_eV": 1.3}}, "host_static_permittivity_in_r²SCAN_principal_values": [6.3, 14.6, 14.6], "r²SCAN+rVV10": {"moments_and_shares": "within VASP's atomic spheres", "nearest_atoms_of_the_replaced_atom_Å": {"W": [2.52, 2.53, 2.53]}, "by_charge": {"0": {"no_atom_moved_in_this_functional": true, "nearest_atoms_Å": {"W": [2.4, 2.4, 2.41]}, "guest_off_its_site_Å": 0.16, "largest_move_of_a_host_atom_Å": 0.03, "the_cell's_moment_μB": 0, "highest_filled_orbital": {"eV": -0.25, "percent_on_the_guest": 1}, "lowest_empty_orbital": {"eV": 1.48, "percent_on_the_guest": 0}}}}, "HSE06": {"moments_and_shares": "Hirshfeld's and Voronoi's, in our DFT code", "nearest_atoms_of_the_replaced_atom_Å": {"W": [2.52, 2.52, 2.52]}, "by_charge": {"0": {"no_atom_moved_in_this_functional": true, "nearest_atoms_Å": {"W": [2.39, 2.4, 2.4]}, "guest_off_its_site_Å": 0.16, "largest_move_of_a_host_atom_Å": 0.03, "the_cell's_moment_μB": 0, "highest_filled_orbital": {"eV": -0.29, "percent_on_the_guest": 2}, "lowest_empty_orbital": {"eV": 1.9, "percent_on_the_guest": 1}}}}, "DD-RSH-CAM": {"moments_and_shares": "Hirshfeld's and Voronoi's, in our DFT code", "nearest_atoms_of_the_replaced_atom_Å": {"W": [2.52, 2.52, 2.52]}, "by_charge": {"0": {"no_atom_moved_in_this_functional": true, "nearest_atoms_Å": {"W": [2.39, 2.4, 2.4]}, "guest_off_its_site_Å": 0.16, "largest_move_of_a_host_atom_Å": 0.03, "the_cell's_moment_μB": 0, "highest_filled_orbital": {"eV": -0.27, "percent_on_the_guest": 2}, "lowest_empty_orbital": {"eV": 1.9, "percent_on_the_guest": 1}}}}}, "structure": {"host": {"relaxed_in": "r²SCAN+rVV10", "relaxed_by": "our DFT code", "cell": {"a": 3.3, "c": 13.151}, "sites": [["W", "2c", "1/3", "2/3", 0.25], ["Se", "4f", "1/3", "2/3", 0.6234]], "starting_structure": "a measured one from the Crystallography Open Database"}, "defect_in_r²SCAN+rVV10": {"supercell_vectors_Å": [[9.9, 0.0, 0.0], [4.95, 8.574, 0.0], [0.0, 0.0, 13.151]], "the_16_nearest_atoms_from_the_guest_by_charge_Å": {"0": [["W", -1.62, -0.93, 1.5], ["W", 1.63, -0.93, 1.5], ["W", 0.01, 1.88, 1.5], ["Se", 0.0, 0.0, 3.19], ["Se", 1.64, -2.84, -0.17], ["Se", -1.64, -2.84, -0.17], ["Se", -1.64, 2.85, -0.17], ["Se", 3.29, 0.0, -0.17], ["Se", 1.64, 2.85, -0.17], ["Se", -3.29, 0.0, -0.17], ["Se", -1.64, -0.95, -3.41], ["Se", 1.65, -0.95, -3.41], ["Se", 0.01, 1.91, -3.41], ["W", 0.01, -3.8, 1.49], ["W", -3.29, 1.91, 1.49], ["W", 3.31, 1.91, 1.49]]}}}, "notes": {"on all the methods": ["Charges from +2 to −2 were calculated, in a supercell of 54 atoms whose images lie 9.9 Å apart. There, at one mean-value k-point, away from Γ, VASP relaxed 19 defect structures with PBEsol, and then, with r²SCAN+rVV10, the best at each charge that the defect held. A relaxation stops, often at its first step in the second functional, once it is predicted to gain under 4 meV more in the first or 8 meV in the second (16 after its first step), and that gain is counted. One that runs out of steps may have up to 50 meV left. The size correction (after Kumagai and Oba) uses a static permittivity of 6.4 to 14.6 by axis. That correction takes the crystal as uniform, and served for the search's comparisons of sites, structures and spins in PBEsol and r²SCAN+rVV10, and for relaxation energies. For the formation energies and levels it was then replaced, in each functional and supercell, by a like correction for a Gaussian charge in a stack of dielectric slabs, one for each layer, with 0.7 Å of vacuum between them and the same overall permittivities. That includes a dipole across the nearest gap between layers, whose size was matched to the far atoms' potentials. None of the tests against measurements used the slabs. Of the structures in PBEsol, 4 began from random distortions, at a charge of 0. Where PBEsol left other forms near the best there, the lowest few were relaxed in r²SCAN+rVV10 too. That stage found no clearly lower state that is counted.", "Each layer's mean position in its plane was held, since in a supercell one defect can make whole layers slide, as it couldn't in a large crystal.", "An electron that might trap itself beside it wasn't sought.", "Only the nearest neighbours are listed, so longer bonds may be left out.", "Every value leaves out spin–orbit coupling, which in r²SCAN+rVV10 narrows the host's gap by 0.08 eV (7%).", "The host was relaxed with its symmetry kept. On a coarser k-mesh that both codes took, VASP's gap with the supercell's PAW files differs from our DFT code's in HSE06 by +0.019 eV (+1.3%), and in DD-RSH-CAM by +0.040 eV (+2.7%).", "DD-RSH-CAM's share of exact exchange comes from the electronic permittivity in r²SCAN, and wasn't made self-consistent. Fitted to the screening in the random-phase approximation on r²SCAN's bands, its inverse range is 1.36 Å⁻¹.", "The search can still miss a lower structure. In 91 settled defects of a random sample, twelve further random starting structures at each charge that they held lowered the least energy at some Fermi level by over 0.1 eV in 11, in r²SCAN's first supercell. The median of those falls was 0.4 eV (17% of the gap), and the largest 1.9 eV. Counting unstable charges too, 27 of 424 states fell by over 0.1 eV. This record's values include no such further random structures.", "To scale any error here, 0.1 eV is 6.7% of this crystal's gap in HSE06. The tests and other runs of ours that the methods' notes cite mostly used earlier builds of the programs."], "on r²SCAN+rVV10": ["Aligned by the mean electrostatic potential, HSE06's valence-band top lies 0.20 eV below r²SCAN+rVV10's, and its conduction-band bottom 0.18 eV above r²SCAN+rVV10's, whose gap is 1.12 eV with the supercell's settings. Unless it is said below, a deep level stays put while those edges move, so its depth changes by that edge's shift.", "With r²SCAN+rVV10, VASP also relaxed the states that are stable or nearly so in a larger supercell, of 114 atoms whose images lie 14.4 Å apart, and corrected them likewise. That changed their energies by 0.00 eV at 0. In that cell they and the perfect crystal were last relaxed with four k-points in place of one, which by itself changed their energies by up to 0.01 eV. The results include those changes, while the structures are the first cell's. Any other charge takes the change of the nearest one that was repeated. Counting from the valence-band top, the first cell alone gave no level in the gap.", "The defect is neutral at every Fermi level, with no level in the gap.", "At a charge of 0, it has 3 W at 2.40 Å, where Se had 3 W at 2.53 Å.", "The chemical potentials rest on energies at 0 K in r²SCAN+rVV10, by our DFT code, of the elements, the host and any competing phases, each relaxed within its symmetry and searched for lower magnetic states in small cells. Those phases were picked from lists of known and predicted crystals by earlier calculations and learned potentials' estimates, so one may have been missed. Unmeasured cells that seem to be only the host with a little of the guest weren't counted.", "The formation energy depends only on the difference between the two chemical potentials, and other pairs may give the same."], "on HSE06": ["Our DFT code then relaxed the perfect cell and one of the defect's structures in HSE06, on the same lattice but without dispersion forces. The perfect cell's atoms moved by up to 0.01 Å, which gained 0.03 eV, and the defect's structures were given the same moves beforehand. The valence-band top and the gap of 1.51 eV are HSE06's by our DFT code for the crystal's own cell, whose atoms were relaxed likewise, but on a k-mesh and with its symmetry kept. That widened the gap by 0.01 eV.", "At each structure's end our DFT code searched for a lower electronic state, with the net spin free. The atoms were held in that search, so it can miss a state that is lower only once they have moved. For the states that count it found none more than 0.03 eV lower.", "With r²SCAN+rVV10, VASP also relaxed the states that are stable or nearly so in a larger supercell, of 114 atoms whose images lie 14.4 Å apart, and corrected them likewise. That changed their energies by 0.00 eV at 0. In that cell they and the perfect crystal were last relaxed with four k-points in place of one, which by itself changed their energies by up to 0.01 eV. HSE06 wasn't run in that cell, and its energies at those charges are given the same changes. Any other charge takes the change of the nearest one that was repeated.", "The defect is neutral at every Fermi level, with no level found in the gap. No positive state was found to be stable in the gap. No negative state was found to be stable in the gap.", "Counting from the valence-band top, the study from r²SCAN+rVV10's energies, in HSE06's gap of 1.50 eV on r²SCAN's structure, has no level in the gap.", "At a charge of 0, it has 3 W at 2.40 Å, where Se had 3 W at 2.52 Å.", "The defect's own relaxation in HSE06 gained 0.00 eV at 0."], "on DD-RSH-CAM": ["Our DFT code then relaxed the perfect cell and one of the defect's structures in DD-RSH-CAM, on the same lattice but without dispersion forces. The perfect cell's atoms moved by up to 0.01 Å, which gained 0.02 eV, and the defect's structures were given the same moves beforehand. The valence-band top and the gap of 1.51 eV are DD-RSH-CAM's by our DFT code for the crystal's own cell, whose atoms were relaxed likewise, but on a k-mesh and with its symmetry kept. That widened the gap by 0.01 eV. DD-RSH-CAM's share of exact exchange falls from 100% at short range to 8% at long range, which is the inverse of the crystal's electronic permittivity, and is half way between at 0.4 Å. Where a band edge is made of d levels whose shell isn't full, DD-RSH-CAM's gap can be far too wide: by 1 to 3 eV in the monoxides from MnO to NiO (Liu et al., 2020, J. Phys.: Condens. Matter 32, 015502). In our tests it is 0.7 eV too wide in TiO₂, whose shell is empty, and in LiCoO₂, whose cobalt has no moment, it is 6.5 eV where HSE06 gives 4.2.", "At each structure's end our DFT code searched for a lower electronic state, with the net spin free. The atoms were held in that search, so it can miss a state that is lower only once they have moved. For the states that count it found none more than 0.03 eV lower.", "With r²SCAN+rVV10, VASP also relaxed the states that are stable or nearly so in a larger supercell, of 114 atoms whose images lie 14.4 Å apart, and corrected them likewise. That changed their energies by 0.00 eV at 0. In that cell they and the perfect crystal were last relaxed with four k-points in place of one, which by itself changed their energies by up to 0.01 eV. DD-RSH-CAM wasn't run in that cell, and its energies at those charges are given the same changes. Any other charge takes the change of the nearest one that was repeated.", "The defect is neutral at every Fermi level, with no level found in the gap. No positive state was found to be stable in the gap. No negative state was found to be stable in the gap.", "Counting from the valence-band top, the study from r²SCAN+rVV10's energies, in HSE06's gap of 1.5 eV, has no level in the gap.", "At a charge of 0, it has 3 W at 2.40 Å, where Se had 3 W at 2.52 Å.", "The defect's own relaxation in DD-RSH-CAM gained 0.00 eV at 0."]}, "run_times": ["HSE06 single point, with a search for lower states, in our DFT code (54 atoms): 301 s on 8 vCPUs (AMD EPYC).", "HSE06 relaxation, with a search for lower states, in our DFT code, 2 runs (54 atoms): 198 to 321 s each on 8 vCPUs (AMD EPYC).", "HSE06 band edges of the host in our DFT code (6 atoms): 7 s on 16 vCPUs (AMD EPYC).", "HSE06 relaxation of the host's own cell in our DFT code (6 atoms): 26 s on 8 vCPUs (Intel Xeon).", "HSE06 band edges of the host in our DFT code (6 atoms): 41 s on 8 vCPUs (Intel Xeon).", "DD-RSH-CAM single point, with a search for lower states, in our DFT code (54 atoms): 548 s on 8 vCPUs (AMD EPYC).", "DD-RSH-CAM relaxation, with a search for lower states, in our DFT code, 2 runs (54 atoms): 205 to 1,109 s each on 8 vCPUs (AMD EPYC, Intel Xeon).", "DD-RSH-CAM band edges of the host in our DFT code (6 atoms): 7 s on 16 vCPUs (AMD EPYC).", "DD-RSH-CAM relaxation of the host's own cell in our DFT code (6 atoms): 17 s on 8 vCPUs (Intel Xeon).", "DD-RSH-CAM band edges of the host in our DFT code (6 atoms): 17 s on 8 vCPUs (AMD EPYC).", "HSE06 single point of a reference in our DFT code, 2 runs (3 to 32 atoms): 25 to 120 s each on 8 vCPUs (Intel Xeon).", "r²SCAN+rVV10 single point, with a search for lower states, in our DFT code, 2 runs (54 atoms): 150 to 151 s each on 8 vCPUs (AMD EPYC).", "r²SCAN+rVV10 single point of a reference in our DFT code, 2 runs (3 to 32 atoms): 3 to 9 s each on 8 vCPUs (AMD EPYC, Intel Xeon)."]}